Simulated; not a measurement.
{"formula": "C28H46Li2N4", "space_group": "P-1", "property": "refractive index and optical absorption", "method": {"name": "r²SCAN+rVV10 by independent particles, moved to HSE06's gap, without excitons, local fields, phonons or spin–orbit coupling", "program": "dft", "known_error": "In our tests on three crystals of molecules or rare-gas atoms the refractive index was 6 to 9% too high, partly because their relaxed cells are denser than the measured ones."}, "notes": ["Local fields, which are strong in a molecule or a molecular ion, would lower the index most along its bonds, and can halve the birefringence.", "The onsets rest on HSE06's gap, which is too narrow in such crystals, and leave out excitons, which lower a real edge and so take back much of that error, or reverse it. In our two tests, that gap lay 0.3 and 0.4 eV above the measured edge of absorption."], "caution": "The crystal's structure or ground state is in some doubt; see the notes after the results.", "values": {"refractive_index_at_long_wavelengths": 1.8, "electronic_permittivity": 3.25, "refractive_index_at_589_nm": 2.03, "refractive_index_at_589_nm_by_polarisation": {"at 26° from b": 1.63, "at 51° from a": 1.8, "at 39° from c": 2.65}, "birefringence_at_long_wavelengths": 0.323, "birefringence_at_589_nm": 1.02, "abbe_number": null, "onset_of_direct_absorption_at_1_per_μm_eV": 1.22, "onset_above_band_gap_eV": 0.02, "onset_of_direct_absorption_at_10_per_μm_eV": 2.29, "direct_absorption_at_589_nm_per_μm": 0.064, "efficiency_of_an_ideal_solar_cell_0.5_μm_thick_by_direct_absorption_percent": 13.5}, "structure": {"cell": {"a": 8.477, "b": 8.877, "c": 9.935, "alpha": 101.95, "beta": 98.23, "gamma": 109.93}, "sites": [["Li", "2i", 0.1712, 0.436, 0.3305], ["C", "2i", 0.0008, 0.1032, 0.3564], ["C", "2i", 0.0455, 0.4656, 0.6792], ["C", "2i", 0.074, 0.5243, 0.558], ["C", "2i", 0.1123, 0.6669, 0.3258], ["C", "2i", 0.1451, 0.3743, 0.0122], ["C", "2i", 0.1966, 0.1769, 0.1243], ["C", "2i", 0.2373, 0.6272, 0.5443], ["C", "2i", 0.2528, 0.7122, 0.4356], ["C", "2i", 0.2546, 0.1446, 0.2632], ["C", "2i", 0.2814, 0.2348, 0.5134], ["C", "2i", 0.353, 0.8677, 0.9138], ["C", "2i", 0.4072, 0.875, 0.0551], ["C", "2i", 0.4224, 0.4475, 0.1622], ["C", "2i", 0.446, 0.9931, 0.8588], ["N", "2i", 0.1805, 0.213, 0.3735], ["N", "2i", 0.2367, 0.355, 0.1393], ["H", "2i", -0.0091, 0.9774, 0.361], ["H", "2i", 0.0064, 0.3089, -0.0017], ["H", "2i", 0.0524, 0.8448, 0.5603], ["H", "2i", 0.0769, 0.9074, 0.7453], ["H", "2i", 0.0566, 0.1135, 0.0869], ["H", "2i", 0.1202, 0.7284, 0.2419], ["H", "2i", 0.1562, 0.4995, 0.7657], ["H", "2i", 0.1712, 0.5058, 0.0229], ["H", "2i", 0.183, 0.3238, 0.9166], ["H", "2i", 0.22, 0.0097, 0.2476], ["H", "2i", 0.225, 0.287, 0.5941], ["H", "2i", 0.255, 0.1253, 0.0436], ["H", "2i", 0.2387, 0.7646, 0.8465], ["H", "2i", 0.2839, 0.1156, 0.5275], ["H", "2i", 0.3477, 0.6622, 0.6311], ["H", "2i", 0.3742, 0.8107, 0.4406], ["H", "2i", 0.3345, 0.7784, 0.0991], ["H", "2i", 0.3949, 0.2025, 0.2986], ["H", "2i", 0.4138, 0.3208, 0.5266], ["H", "2i", 0.4043, 0.9865, 0.7485], ["H", "2i", 0.4471, 0.5784, 0.1698], ["H", "2i", 0.4744, 0.3979, 0.0757], ["H", "2i", 0.4916, 0.4417, 0.2611]], "relaxed_in": "r²SCAN+rVV10", "starting_structure": "a measured one from the Crystallography Open Database"}, "ground_state": {"method": "r²SCAN+rVV10", "program": "dft", "energy_above_hull_meV_per_atom": 146, "magnetic_order": "none"}, "notes_on_the_results": {"notes": ["Every transition is moved up by 0.54 eV, which makes the least direct gap 1.22 eV, as in HSE06. That is also its band gap, to within 0.02 eV.", "The transition across r²SCAN+rVV10's least direct gap, at Γ, is weak: its Kane energy 2|p|²/m is 0.04 eV, as a mean over polarisations. That is summed over the 2 transitions within about 0.03 eV of the lowest. No transition at that point up to 3.0 eV higher has a mean Kane energy of 1 eV.", "Up to 8 eV, the mean ε₂, smoothed by 0.1 eV, has 6 peaks, of which the lowest in energy and the most prominent are 0.97 at 1.3 eV, 2.1 at 2.4 eV, 3.1 at 4.7 eV and 5.1 at 5.9 eV.", "Light of 589 nm lies above the direct gap, so the index there is the real part of a complex one, which we haven't tested and which can change fast with the wavelength. The mean index doesn't rise from 656 nm to 486, where it is 1.88 and 1.47, so it has no Abbe number.", "The mean indices, the absorption, its onsets and the efficiency are from n and k averaged over the three principal polarisations, whose permittivities are the eigenvalues of the complex tensor. The electronic permittivity is the mean of those eigenvalues in the static limit, and so needn't be the mean index squared. At 589 nm the three polarisations have indices of 1.63, 1.80 and 2.65, and coefficients 4πk/λ of under 0.01, under 0.01 and 0.19 per μm. Where the polarisations differ much, a real film or powder can be far from their mean, depending on its grains' size and orientation.", "Sunlight (AM1.5G) offers 39.9 mA/cm² above the band gap of 1.20 eV, of which a film 500 nm thick on a mirror, with no reflection at its front, absorbs 16.6. With only the radiative loss of a perfect absorber with that gap, a film's efficiency would be 13.5%.", "The remaining notes are on the crystal's structure and ground state.", "Its volume ends 6% smaller than in the measured structure from which it began. The calculation leaves out thermal and zero-point expansion.", "In our tests on crystals of molecules, so narrow a gap in r²SCAN+rVV10 was typically 25 to 40% narrower than HSE06's, which may itself be too narrow."]}, "run_times": {"this_property": ["HSE06 single point with band energies (80 atoms, 18 k-points, bands at 9 k-points): 45 s on 32 vCPUs (Intel Xeon).", "r²SCAN+rVV10 single point with independent-particle optics (80 atoms, 60 k-points, 267 bands, k·p interpolation between the k-points): 2.6 min on 16 vCPUs (Intel Xeon).", "r²SCAN+rVV10 single point with independent-particle optics (80 atoms, 60 k-points, 1 k-point for the optics, 93 empty bands): 72 s on 16 vCPUs (Intel Xeon).", "Together these used 85 vCPU-minutes."]}}